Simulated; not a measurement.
{"formula": "CoAl6", "space_group": "Cmcm", "property": "Bader charges", "method": {"name": "r²SCAN, with Bader's analysis of the density", "program": "our DFT code", "known_error": "In our tests on over 100 crystals, our DFT code's and VASP's mean charges of an element differed by 0.01 e in the median, and by about 0.3 e at most, in perchlorates, where our DFT code's match a calculation with all the electrons."}, "notes": ["Sites are numbered by element in the order of the structure's list, and are given only where an element's atoms differ by 0.05 e or more.", "A Bader charge is not an oxidation state: in a salt it's usually smaller, and in an alloy it also counts how the atoms share the space.", "Our own script averages the atoms' charges, and gives any maximum of the density on a bond between two like atoms of a non-metal or metalloid to those atoms.", "Electrons between the atoms, as in an electride, count as an atom's unless the density has a maximum there.", "The remaining notes are on the crystal's structure and ground state.", "r²SCAN puts the magnetic metals Cr, Fe and Co too low in energy beside many of their compounds, so one that has been made can seem unstable, most of all where that element is among its competing phases."], "structure": {"cell": {"a": 7.394, "b": 6.383, "c": 8.694}, "sites": [["Co", "4c", 0, 0.0365, 0.25], ["Al", "8e", 0.1792, 0, 0], ["Al", "8f", 0, 0.3538, 0.0997], ["Al", "8g", 0.1814, 0.7055, 0.25]], "relaxed_in": "r²SCAN", "starting_structure": "a calculated one from the Alexandria database"}, "values": {"mean_charges_e": {"Co": -4.45, "Al": 0.74}, "charges_of_unlike_sites_e": {"Al1": 0.69, "Al2": 0.52, "Al3": 1.02}, "mean_basin_volumes_Å3": {"Co": 29.8, "Al": 12.1}}, "ground_state": {"method": "r²SCAN", "program": "our DFT code", "energy_above_hull_meV_per_atom": 59, "magnetic_order": "none"}, "run_times": {"this_property": ["Our DFT code, r²SCAN single point with Bader charges (14 atoms, 500 k-points): 31 s on 16 vCPUs (AMD EPYC)."]}}